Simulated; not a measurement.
{"formula": "Ta3SBr6Cl", "space_group": "P3m1", "property": "relaxed structure and formation energy", "method": {"name": "r²SCAN+rVV10", "program": "dft", "known_error": "On layered crystals in our tests, it missed measured formation enthalpies by 0.08 eV per atom and volumes by 1.9% on average. Its competing phases and elements may have used any of our builds. Put on one zero, their energies agreed within 0.13 meV per atom in nine of ten, but about one magnetic run in fifty ended in another state."}, "notes": ["A learned potential took the relaxation's first steps, and DFT finished it. No distortion of lower symmetry was looked for, except any that an order of spins or orbitals brings, so the crystal may be unstable against one.", "The values with spin–orbit coupling rest on a further run, with no atom moved. All the others leave it out.", "The hull is built from a list of measured and predicted phases of these elements, in the same method. Most of those were relaxed by a learned potential and then loosely by DFT, which in a few left the potential's cell as it was.", "In our tests the cohesive energies of 22 transition metals missed by 0.4 eV per atom on average, and a compound carries its elements' errors in proportion.", "A label such as Br1 counts that element's sites, in the structure's order.", "The formation energy is relative to bcc Ta, orthorhombic S₈, solid Br₂ and Cl₂ molecules.", "Our list of phases has no other structure of this formula, so none was compared."], "caution": "Some of these results are doubtful; see the notes after them.", "values": {"formation_energy_eV_per_atom": -1.154, "energy_above_hull_meV_per_atom": 9, "cohesive_energy_eV_per_atom": 4.64, "band_gap_eV": 1.01, "gap_is_direct": true, "least_direct_gap_eV": 1.01, "density_g_per_cm3": 6.68, "volume_Å3_per_atom": 24.63, "magnetic_order": "none", "formation_energy_with_spin_orbit_eV_per_atom": -1.148, "band_gap_with_spin_orbit_eV": 1.02, "least_direct_gap_with_spin_orbit_eV": 1.02, "dimensions_of_bonding": 2, "is_polar": true, "nearest_neighbours_Å": {"Ta–S": 2.39, "Ta–Br": 2.54, "Ta–Cl": 2.71}, "neighbours": {"Ta": "1 S at 2.39 Å, 4 Br (2 at 2.54 and 2 at 2.68 Å), 1 Cl at 2.71 Å and 2 Ta at 2.85 Å [TaSBr₄Cl octahedron, angles 78 to 109°]", "S": "3 Ta at 2.39 Å", "Br1": "2 Ta at 2.68 Å (102° apart)", "Br2": "2 Ta at 2.54 Å (68° apart)", "Cl": "3 Ta at 2.71 Å"}, "lowest_mixture_of_other_formulas": [{"formula": "Ta3SBr7", "space_group": "Cm", "share_of_atoms": 0.857, "formation_energy_eV_per_atom": -1.094, "structure_is_from": "the Materials Project"}, {"formula": "Ta3SCl7", "space_group": "Cm", "share_of_atoms": 0.143, "formation_energy_eV_per_atom": -1.573, "structure_is_by_analogy": true}], "energy_above_that_mixture_meV_per_atom": 9}, "structure": {"cell": {"a": 7.02, "c": 6.347}, "sites": [["Ta", "3d", 0.1352, 0.8648, 0], ["S", "1a", 0, 0, 0.273], ["Br", "3d", 0.5021, 0.4979, 0.2278], ["Br", "3d", 0.8299, 0.1701, 0.7319], ["Cl", "1b", "1/3", "2/3", 0.8056]], "relaxed_in": "r²SCAN+rVV10", "before_relaxation": {"source": "a calculated one, made by putting other elements into a structure from the Materials Project or the Crystallography Open Database and relaxing it with the learned potential PET-OMat", "space_group": "P3m1", "cell": {"a": 7.108, "c": 6.758}, "sites": [["Ta", "3d", 0.1354, 0.8646, 0], ["S", "1a", 0, 0, 0.2548], ["Br", "3d", 0.5017, 0.4983, 0.2141], ["Br", "3d", 0.8326, 0.1674, 0.7453], ["Cl", "1b", "1/3", "2/3", 0.8181]]}}, "notes_on_the_results": {"notes": ["Through its 1 S, 4 Br and 1 Cl, Ta shares edges with 4 Ta.", "The strongest bonds, judged by their lengths, form layers, and the shortest contact between those is S–Br at 3.57 Å.", "No lower state came from starting with parallel or opposed spins.", "The band gap is direct, at M.", "At its size, the gap in r²SCAN+rVV10 is typically 20 to 40% too narrow, by our tests, and can be under half the real one."]}, "run_times": {"relaxation_and_ground_state": ["The learned potential PET-MAD, first guess at the structure, which DFT may not use (11 atoms): 13 s on 4 vCPUs (AMD EPYC).", "r²SCAN+rVV10 single point, 4 runs (11 atoms): from 7 s (3×3×3 k-mesh) to 18 s (48 k-points, spin-polarised) on 4 vCPUs (Intel Xeon), summing to 49 s.", "r²SCAN+rVV10 relaxation, 3 runs (11 atoms): from 4 s (162 k-points, 2 steps) to 8 s (80 k-points, 2 steps) on 16 vCPUs, summing to 20 s.", "r²SCAN+rVV10 single point with band energies (11 atoms, 48 k-points, bands at 56 k-points): 6 s on 16 vCPUs (AMD EPYC).", "r²SCAN+rVV10 single point with band energies (11 atoms, 48 k-points, bands at 36 k-points): 15 s on 4 vCPUs (Intel Xeon).", "r²SCAN+rVV10+SOC single point with band energies (11 atoms, 3×3×3 k-mesh, bands at 9 k-points): 5 s on 16 vCPUs (AMD EPYC).", "Together these used 13 vCPU-minutes."]}}